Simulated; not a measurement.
{"formula": "Yb2Cu2In", "space_group": "P4/mbm", "property": "Bader charges", "method": {"name": "r²SCAN, with Bader's analysis of the density", "program": "our DFT code", "known_error": "In our tests on over 100 crystals, our DFT code's and VASP's mean charges of an element differed by 0.01 e in the median, and by about 0.3 e at most, in perchlorates, where our DFT code's match a calculation with all the electrons."}, "notes": ["A Bader charge is not an oxidation state: in a salt it's usually smaller, and in an alloy it also counts how the atoms share the space.", "Our own script averages the atoms' charges, and gives any maximum of the density on a bond between two like atoms of a non-metal or metalloid to those atoms.", "Electrons between the atoms, as in an electride, count as an atom's unless the density has a maximum there.", "The values leave out spin–orbit coupling.", "The remaining notes are on the crystal's structure and ground state.", "A real form can lie above another if it is made at high pressure or temperature. DFT can also misrank two forms, as r²SCAN puts rutile above anatase, and hcp Co above bcc.", "r²SCAN binds trivalent Yb too weakly, by about 0.6 eV for each Yb atom beyond its usual error, and divalent YbCl₂ by 0.4, in our tests against measurement. It also puts Yb's filled 4f levels too high, which narrows the gap of a compound of divalent Yb or closes it."], "caution": "The crystal's structure or ground state is in some doubt; see the notes after the results.", "structure": {"cell": {"a": 7.412, "c": 3.814}, "sites": [["Yb", "4g", 0.1795, 0.6795, 0], ["Cu", "4h", 0.384, 0.884, 0.5], ["In", "2b", 0, 0, 0.5]], "relaxed_in": "r²SCAN", "starting_structure": "a calculated one from the Materials Project"}, "values": {"mean_charges_e": {"Yb": 1.31, "Cu": -0.94, "In": -0.73}, "mean_basin_volumes_Å3": {"Yb": 17.0, "Cu": 20.8, "In": 29.3}}, "ground_state": {"method": "r²SCAN", "program": "our DFT code", "energy_above_hull_meV_per_atom": 19, "magnetic_order": "none"}, "notes_on_the_results": {"notes": ["The remaining notes are on the crystal's structure and ground state.", "The crystal lies 19 meV per atom above another structure of this formula, one built by analogy in space group Cmmm.", "One compound that might be among its lowest competing phases, Yb₂₈In₁₁ (structure by analogy, space group Imm2, with 39 atoms in its primitive cell), went uncalculated, so the energy above the hull may be too low.", "Spin–orbit coupling takes the ground state's density of states at the Fermi level from 0.89 to 1.86 per eV per atom. So large a change may come from a sharp peak, and is then unreliable."]}, "run_times": {"this_property": ["Our DFT code, r²SCAN single point with Bader charges (10 atoms, 448 k-points): 54 s on 4 vCPUs (AMD EPYC)."]}}